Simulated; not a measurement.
{"formula": "LiCaN", "space_group": "Pnma", "property": "effective masses", "method": {"name": "r²SCAN without spin–orbit coupling or phonons, as the bare bands' conductivity masses, averaged over each edge's carriers at 300 K", "program": "The DFT code and BoltzTraP2 26.3.1", "known_error": "In our tests against HSE06 with spin–orbit coupling, r²SCAN's mean masses were 8% off for the electrons of 12 semiconductors and 13% off for the holes of nine, which were mostly too light."}, "notes": ["A carrier's mass is the harmonic mean over directions.", "The distance to the next band is the least at one k-point, among the states within 0.1 eV of the edge.", "The remaining notes are on the crystal's structure and ground state.", "The gap in r²SCAN is typically 20 to 30% too narrow, by our tests."], "structure": {"cell": {"a": 8.453, "b": 3.643, "c": 5.507}, "sites": [["Li", "4c", 0.047, 0.25, 0.074], ["Ca", "4c", 0.156, 0.25, 0.5255], ["N", "4c", 0.4075, 0.25, 0.7393]], "relaxed_in": "r²SCAN", "starting_structure": "a calculated one from the Materials Project"}, "values": {"electron_mass_mₑ": 0.33, "electron_masses_by_direction_mₑ": {"along a": 0.3, "along c": 0.34, "along b": 0.37}, "electron_density_of_states_mass_mₑ": 0.32, "effective_density_of_conduction_states_at_300_K_per_cm3": 4.6e+18, "conduction_bottom_at": "Γ", "distance_to_the_next_conduction_band_eV": 0.67, "hole_mass_mₑ": 2.8, "hole_masses_by_direction_mₑ": {"along b": 1.3, "along a": 4.3, "along c": 10}, "hole_density_of_states_mass_mₑ": 3.9, "effective_density_of_valence_states_at_300_K_per_cm3": 1.9e+20, "valence_top_at": "Γ", "distance_to_the_next_valence_band_eV": 0.03}, "ground_state": {"method": "r²SCAN", "program": "dft", "energy_above_hull_meV_per_atom": 0, "magnetic_order": "none"}, "run_times": {"this_property": ["r²SCAN single point with band energies, 2 runs (12 atoms, 48 k-points): 11 s (bands at 69 k-points) and 13 s (bands at 67 k-points) on 4 vCPUs (AMD EPYC).", "r²SCAN single point with band energies, 4 runs (12 atoms, 48 k-points): from 6 s (bands at 270 k-points) to 9 s (bands at 320 k-points) on 16 vCPUs (AMD EPYC), summing to 28 s.", "BoltzTraP2, band interpolation and Boltzmann transport (12 atoms, 7 bands, 630 irreducible k-points): 22 s on 4 vCPUs (Intel Xeon).", "Together these used 11 vCPU-minutes."]}}